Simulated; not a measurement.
{"formula": "Sc2CI2", "space_group": "P-3m1", "property": "spin–orbit splittings at the band edges", "method": {"name": "r²SCAN with spin–orbit coupling", "program": "dft", "known_error": "In our tests on 11 semiconductors with no atom heavier than tellurium, r²SCAN's split-off energies were typically 5% under the measured ones (in Carrier and Wei, arXiv:cond-mat/0403409), while its gaps are usually too narrow, and its spin splittings have had only one test against measurement (Sakano et al., arXiv:1205.3005)."}, "notes": ["The bands, and so the gap, were made self-consistent with spin–orbit coupling, with no atom moved.", "The remaining notes are on the crystal's structure and ground state.", "With spin–orbit coupling a gap in r²SCAN+rVV10 is usually too narrow, so it needn't be nearer the real one than the gap without."], "caution": "The crystal's structure or ground state is in some doubt; see the notes after the results.", "structure": {"cell": {"a": 3.65, "c": 10.024}, "sites": [["Sc", "2d", "1/3", "2/3", 0.1177], ["C", "1a", 0, 0, 0], ["I", "2d", "1/3", "2/3", 0.6792]], "relaxed_in": "r²SCAN+rVV10", "starting_structure": "a calculated one from the Alexandria database"}, "values": {"r²SCAN_gap_without_the_coupling_eV": 0.31, "r²SCAN_gap_with_the_coupling_eV": 0.0}, "ground_state": {"method": "r²SCAN+rVV10", "program": "dft", "energy_above_hull_meV_per_atom": 24, "magnetic_order": "none"}, "notes_on_the_results": {"notes": ["With the coupling any gap is under 0.05 eV in this functional, so there are no band edges to tell of.", "HSE06 with the coupling keeps a gap, of 0.39 eV.", "The remaining notes are on the crystal's structure and ground state.", "In r²SCAN+rVV10, a gap as narrow as this crystal's is often half the real one, or less.", "Spin–orbit coupling takes the ground state's density of states at the Fermi level from 0.00 to 0.05 per eV per atom."]}, "run_times": {"this_property": ["r²SCAN single point, 2 runs (5 atoms): 6 s (144 k-points) and 10 s (400 k-points) on 4 vCPUs (Intel Xeon).", "r²SCAN single point with band energies, 3 runs (5 atoms, 225 k-points): from 7 s (bands at 11 k-points) to 12 s (bands at 139 k-points) on 4 vCPUs (Intel Xeon), summing to 27 s.", "r²SCAN+SOC single point with band energies (5 atoms, 144 k-points, with a search for the band edges over many further k-points): 10 s on 16 vCPUs (Intel Xeon).", "Together these used 5.5 vCPU-minutes."]}}